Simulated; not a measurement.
{"material": "amorphous Ti₀.₈Tb₀.₂O₁.₁₆N₀.₅ on GaN", "family": "amorphous insulators on GaN and silicon carbide", "design": {"channel": "GaN", "host": "Ti", "guest": "Tb", "share": 0.2, "nitrogen": 0.3}, "what": "one cell of amorphous Ti₀.₈Tb₀.₂O₁.₁₆N₀.₅", "formula": "Tb8Ti32N20O46", "method": "Quenched from the melt with the learned potential PET-MAD, which also gave the vibrations, and relaxed with its cell in r²SCAN (our DFT code). The gap with vibrations is from one snapshot, so its difference from the gap at rest is noisy. A gap is at Γ. It passes over one filled level for every 20 anions, and up to as many empty ones that are spread over fewer than ten atoms. The optical permittivity is from r²SCAN in VASP.", "check_against_measurements": {"summary": "Barriers for holes were compared with 18 photoemission values from three groups, mostly of simple oxides on GaN. A change of insulator within one group's values was 0.63 eV off, against 1.03 eV for predicting no change, but among the metal oxides alone it was hardly better than predicting no change. Barriers for electrons failed the same check (1.6 eV off, no better than no change), and oxynitrides, the interface's own dipole and the other properties are unchecked.", "properties": {"barrier for holes": {"bar": "missed, with an error in a change of 0.63 eV, where 0.5 was allowed and predicting no change gives 1.03", "least_change_taken_as_resolved": "0.65 eV"}}, "failed": {"barrier for electrons": "an error in a change of 1.63 eV, against a bar of 0.50 and 1.60 for predicting no change"}}, "known_limit": "Against 12 measured cases on GaN and SiC, ten of this method's conduction edges were within about 0.8 eV, as often high as low. MgO's was about 3 eV too low, and that of an oxide of Al and Ti 1.5 eV too high. So a change in the barrier for electrons between insulators was no better than predicting none. Where our DFT code holds a lanthanide's 4f shell in the core, it uses pslibrary's PAW files with an added f projector. That projector was set by agreement with VASP, so a repeat in VASP isn't wholly independent.", "caveats": ["The learned potential treated Tb as Y. DFT has Tb with its 4f shell in the core, so the edges leave out any 4f levels.", "By our own rule, a cell is partly crystallised if its cations' strongest Bragg peak is over half a perfect crystal's. Glassy ones have 0.15 to 0.4 of it, and some lie between.", "The hybrid's gaps of these glasses can miss those of real films by about 2 eV either way. Silica's is 9.9 eV against a measured 8.9 (Afanas'ev and Stesmans, 2000), and MgO's barriers on GaN are 2.3 eV for holes and 0.1 for electrons, against a measured 1.2 and 2.8 (Supardan and colleagues, 2019)."], "quench_ps": 13.8, "partly_crystallised": false, "gap_ev": {"r2scan": 2.409, "hse06": 3.331, "dielectric_dependent_pbe0": 3.335, "dielectric_dependent_pbe0_with_vibrations": 3.112}, "cations": {"Tb": {"anions_around": 7.25, "median_bond_angstrom": 2.386}, "Ti": {"anions_around": 5.469, "median_bond_angstrom": 1.972}}, "largest_force_left_ev_angstrom": 0.038, "structure_from_learned_potential": {"lattice_angstrom": [[10.922, 0.0, 0.0], [0.0, 10.922, 0.0], [0.0, 0.0, 10.922]], "sites_fractional": [["O", 0.1802, 0.2713, 0.5928], ["O", 0.14, 0.2313, 0.3366], ["O", 0.3474, 0.182, 0.8699], ["O", 0.3026, 0.5473, 0.9882], ["N", 0.0465, 0.1374, 0.1428], ["N", 0.5269, 0.0896, 0.999], ["Ti", 0.4101, 0.2227, 0.0465], ["Ti", 0.1995, 0.6744, 0.9472], ["Ti", 0.7995, 0.4581, 0.5214], ["O", 0.5714, 0.9988, 0.4752], ["Ti", 0.7335, 0.9051, 0.7201], ["O", 0.9133, 0.1221, 0.3972], ["N", 0.7122, 0.7838, 0.856], ["Ti", 0.9533, 0.5206, 0.0872], ["Ti", 0.9556, 0.0135, 0.0645], ["O", 0.1751, 0.0617, 0.7648], ["Ti", 0.4796, 0.0925, 0.8236], ["Ti", 0.6458, 0.1072, 0.1441], ["N", 0.7729, 0.6074, 0.454], ["O", 0.5399, 0.479, 0.3421], ["Tb", 0.7175, 0.5502, 0.2622], ["Ti", 0.0349, 0.6853, 0.6737], ["Ti", 0.198, 0.7962, 0.2145], ["O", 0.9109, 0.8316, 0.0247], ["N", 0.3358, 0.299, 0.2029], ["N", 0.2932, 0.0714, 0.0699], ["Ti", 0.2314, 0.1078, 0.6098], ["O", 0.6278, 0.5331, 0.8834], ["O", 0.9702, 0.8364, 0.7662], ["N", 0.5835, 0.2796, 0.1498], ["Tb", 0.0842, 0.5587, 0.3858], ["O", 0.4822, 0.3575, 0.9584], ["O", 0.0958, 0.007, 0.5709], ["O", 0.2932, 0.4223, 0.7655], ["Ti", 0.3143, 0.6731, 0.6593], ["N", 0.5743, 0.2183, 0.7393], ["Tb", 0.392, 0.9067, 0.3996], ["N", 0.1843, 0.2883, 0.9878], ["O", 0.2872, 0.0846, 0.4385], ["Tb", 0.8758, 0.2456, 0.2359], ["N", 0.9461, 0.6312, 0.2198], ["O", 0.9714, 0.4236, 0.5035], ["O", 0.6644, 0.4964, 0.651], ["Ti", 0.5102, 0.8159, 0.8397], ["Ti", 0.5419, 0.1352, 0.5633], ["Ti", 0.7479, 0.2086, 0.7466], ["Tb", 0.3841, 0.5079, 0.21], ["N", 0.6839, 0.1487, 0.3163], ["O", 0.0253, 0.9004, 0.2109], ["N", 0.7181, 0.7405, 0.1563], ["Ti", 0.6426, 0.8425, 0.2682], ["O", 0.476, 0.2494, 0.4512], ["Ti", 0.1904, 0.118, 0.9396], ["Ti", 0.7773, 0.494, 0.7955], ["O", 0.573, 0.954, 0.739], ["O", 0.1949, 0.857, 0.371], ["O", 0.023, 0.0438, 0.9112], ["O", 0.0362, 0.3993, 0.1893], ["N", 0.7956, 0.8738, 0.3488], ["O", 0.409, 0.5262, 0.5978], ["O", 0.8265, 0.5903, 0.9691], ["O", 0.7454, 0.3346, 0.8871], ["Ti", 0.1481, 0.2704, 0.162], ["Tb", 0.5647, 0.6357, 0.5218], ["O", 0.0582, 0.3917, 0.7814], ["O", 0.6845, 0.7774, 0.6032], ["O", 0.5788, 0.538, 0.1068], ["O", 0.1828, 0.8053, 0.0412], ["Ti", 0.0076, 0.322, 0.6483], ["O", 0.2233, 0.6337, 0.2484], ["Tb", 0.4936, 0.4307, 0.7704], ["Ti", 0.2598, 0.4395, 0.579], ["N", 0.1684, 0.5803, 0.589], ["Ti", 0.8903, 0.7886, 0.1932], ["O", 0.7863, 0.0543, 0.7998], ["O", 0.7182, 0.1638, 0.5716], ["O", 0.3522, 0.8576, 0.2014], ["O", 0.8016, 0.4159, 0.126], ["Ti", 0.4179, 0.9487, 0.0574], ["O", 0.4469, 0.6761, 0.7711], ["N", 0.8472, 0.9435, 0.5851], ["Ti", 0.1864, 0.4288, 0.8973], ["N", 0.9019, 0.6067, 0.7401], ["Ti", 0.6404, 0.6754, 0.0077], ["O", 0.3964, 0.0843, 0.6487], ["O", 0.9885, 0.7256, 0.5156], ["O", 0.3793, 0.7739, 0.5526], ["O", 0.8349, 0.3631, 0.6813], ["O", 0.7533, 0.3715, 0.379], ["Ti", 0.5974, 0.2956, 0.3276], ["Ti", 0.7771, 0.0481, 0.4496], ["Ti", 0.0044, 0.0112, 0.7229], ["Ti", 0.6408, 0.3921, 0.0234], ["O", 0.5492, 0.9685, 0.2008], ["Tb", 0.0907, 0.0324, 0.3608], ["N", 0.0703, 0.5637, 0.9648], ["O", 0.953, 0.1698, 0.688], ["O", 0.3893, 0.932, 0.878], ["N", 0.8071, 0.0881, 0.1002], ["O", 0.1914, 0.7215, 0.7764], ["Ti", 0.8251, 0.7859, 0.5], ["Ti", 0.8732, 0.7364, 0.8822], ["O", 0.539, 0.7483, 0.3535], ["Ti", 0.3009, 0.2682, 0.37], ["N", 0.5106, 0.7801, 0.0058], ["N", 0.2676, 0.4321, 0.4074]]}, "structure_after_r2scan": {"lattice_angstrom": [[10.901, 0.155, 0.25], [0.155, 10.86, -0.155], [0.25, -0.155, 10.992]], "sites_fractional": [["O", 0.1785, 0.2684, 0.5694], ["O", 0.1349, 0.2028, 0.3222], ["O", 0.3429, 0.1763, 0.8782], ["O", 0.3086, 0.5654, 0.865], ["N", 0.0389, 0.1645, 0.0969], ["N", 0.5187, 0.0978, 0.0085], ["Ti", 0.3919, 0.2299, 0.0431], ["Ti", 0.1922, 0.6803, 0.9256], ["Ti", 0.7974, 0.4557, 0.5231], ["O", 0.5623, 0.991, 0.4788], ["Ti", 0.7601, 0.9049, 0.7146], ["O", 0.9031, 0.1204, 0.3755], ["N", 0.7127, 0.7849, 0.8637], ["Ti", 0.9587, 0.5243, 0.0909], ["Ti", 0.9629, 0.0095, 0.0668], ["O", 0.1475, 0.1292, 0.7732], ["Ti", 0.4824, 0.0927, 0.8322], ["Ti", 0.6395, 0.1052, 0.1457], ["N", 0.7742, 0.6043, 0.4573], ["O", 0.5405, 0.4777, 0.3623], ["Tb", 0.7127, 0.554, 0.2675], ["Ti", 0.0313, 0.6887, 0.6671], ["Ti", 0.1988, 0.7921, 0.2116], ["O", 0.921, 0.8279, 0.0235], ["N", 0.3401, 0.2843, 0.212], ["N", 0.2781, 0.0662, 0.0678], ["Ti", 0.2353, 0.1117, 0.6264], ["O", 0.6271, 0.5383, 0.8914], ["O", 0.9414, 0.8449, 0.7572], ["N", 0.6128, 0.2918, 0.1635], ["Tb", 0.0842, 0.5555, 0.3829], ["O", 0.4797, 0.3649, 0.9755], ["O", 0.1188, 0.9833, 0.6066], ["O", 0.2978, 0.3661, 0.7423], ["Ti", 0.3091, 0.6739, 0.672], ["N", 0.5733, 0.2213, 0.7465], ["Tb", 0.3815, 0.8974, 0.4052], ["N", 0.2117, 0.3115, 0.0026], ["O", 0.278, 0.0761, 0.4489], ["Tb", 0.8635, 0.248, 0.222], ["N", 0.9514, 0.6407, 0.2203], ["O", 0.9712, 0.4235, 0.5031], ["O", 0.6644, 0.4995, 0.657], ["Ti", 0.528, 0.822, 0.837], ["Ti", 0.5374, 0.1316, 0.5666], ["Ti", 0.7447, 0.214, 0.7383], ["Tb", 0.3904, 0.4937, 0.2382], ["N", 0.6707, 0.1376, 0.3189], ["O", 0.0244, 0.9143, 0.2094], ["N", 0.7198, 0.7446, 0.1567], ["Ti", 0.6385, 0.8483, 0.2709], ["O", 0.4661, 0.2448, 0.4611], ["Ti", 0.1744, 0.1301, 0.9521], ["Ti", 0.778, 0.4958, 0.7999], ["O", 0.5969, 0.9631, 0.75], ["O", 0.1826, 0.8454, 0.3728], ["O", 0.038, 0.011, 0.9099], ["O", 0.0377, 0.4087, 0.2064], ["N", 0.7937, 0.8723, 0.3443], ["O", 0.407, 0.5243, 0.6085], ["O", 0.836, 0.5879, 0.9646], ["O", 0.7445, 0.3367, 0.8881], ["Ti", 0.1453, 0.2766, 0.1663], ["Tb", 0.5634, 0.6453, 0.5407], ["O", 0.0529, 0.3719, 0.7892], ["O", 0.6982, 0.7804, 0.6095], ["O", 0.5772, 0.5434, 0.118], ["O", 0.2049, 0.7987, 0.0391], ["Ti", 0.0103, 0.3216, 0.64], ["O", 0.23, 0.6278, 0.2429], ["Tb", 0.4852, 0.4398, 0.7807], ["Ti", 0.2676, 0.4338, 0.5795], ["N", 0.1666, 0.5709, 0.6073], ["Ti", 0.8894, 0.7952, 0.1915], ["O", 0.816, 0.0645, 0.7881], ["O", 0.7109, 0.1642, 0.5672], ["O", 0.3492, 0.858, 0.2075], ["O", 0.8136, 0.4283, 0.1241], ["Ti", 0.4102, 0.9489, 0.0598], ["O", 0.4718, 0.6988, 0.7405], ["N", 0.8519, 0.9447, 0.5652], ["Ti", 0.1879, 0.4199, 0.8733], ["N", 0.9048, 0.6055, 0.7384], ["Ti", 0.6379, 0.679, 0.0132], ["O", 0.3947, 0.0787, 0.6605], ["O", 0.9908, 0.7183, 0.5073], ["O", 0.3602, 0.7614, 0.5486], ["O", 0.834, 0.3614, 0.681], ["O", 0.7542, 0.3665, 0.3804], ["Ti", 0.5986, 0.2942, 0.3413], ["Ti", 0.7726, 0.0467, 0.4386], ["Ti", 0.0026, 0.0266, 0.7384], ["Ti", 0.6401, 0.3954, 0.0287], ["O", 0.5409, 0.9683, 0.1984], ["Tb", 0.0765, 0.018, 0.4051], ["N", 0.0861, 0.5585, 0.9677], ["O", 0.9598, 0.1671, 0.6438], ["O", 0.3994, 0.9367, 0.8783], ["N", 0.8045, 0.0722, 0.1041], ["O", 0.172, 0.7485, 0.7679], ["Ti", 0.8285, 0.7822, 0.4892], ["Ti", 0.8712, 0.738, 0.8846], ["O", 0.546, 0.745, 0.359], ["Ti", 0.2874, 0.2512, 0.3744], ["N", 0.5048, 0.7774, 0.003], ["N", 0.2639, 0.4241, 0.4053]]}, "run_times": ["r²SCAN and HSE06 on the channel's crystal in our DFT code (4 atoms): 11 s on 16 vCPUs (Intel Xeon).", "melt, quench and vibrations of the glass with PET-MAD, 6 runs (106 atoms): 1,986 to 2,286 s each on 4 vCPUs (AMD EPYC).", "r²SCAN relaxation of the glass in our DFT code, 6 runs (106 atoms): 221 to 423 s each on 16 vCPUs (Intel Xeon).", "levels of the glass in our DFT code, once with HSE06 and twice with dielectric-dependent PBE0, 6 runs (106 atoms): 435 to 721 s each on 16 vCPUs (Intel Xeon).", "melt and quench of the insulator on the channel with PET-MAD, 10 runs (282 atoms): 935 to 2,429 s each on 16 vCPUs (AMD EPYC, Intel Xeon).", "r²SCAN relaxation of the stack in our DFT code, 10 runs (372 atoms): 418 to 1,130 s each on 16 vCPUs (Intel Xeon)."]}